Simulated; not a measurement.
{"series": "Binding of C₃H₄N₂, to give Ag(I) with n × pyrazole, at a net charge of +1", "what_changes": "the number of ligands, n", "about": "These values are gathered from the members' own records, and the series may have further members that aren't given here. A pair of members is compared in the methods that have both. The methods disagree on it if two put it in opposite orders, each by more than any stated margin, and it's otherwise too close to tell if one is within that margin. Signs are counted likewise. A percentage is null where the mean size is within the margin. Agreement between methods doesn't show that they're right.", "quantities": [{"quantity": "log₁₀ K of binding, with 12 outer waters", "methods_and_checks": ["Single points in def2-TZVPD and SMD water, with any CCSD(T) in a local approximation (DLPNO) and near its basis limit, on B3LYP-D4's structures and vibrations of the lowest forms that a learned potential proposed, at 25 °C. Any CCSD(T) has ωB97M-V's outer waters. All methods share their arrangements, which scatter by about 6 kJ/mol a solute, so small differences between members may be chance. Against 553 binding constants that were measured, or follow from measured constants, ωB97M-V's values with 12 outer waters were 2.5 powers of ten off on average (50% of their mean size), with a mean error of +1.8. The other methods' average misses were: PBE0-D3(BJ) 3.3, r²SCAN-D4 2.9, CCSD(T) 2.5 (on 131). Between like-charged cases that differ only in the ion or the ligand, the 2741 changes were off by 67% of their measured mean size, and 92% of the 1754 of a power of ten or more had the right sign. Within one oxidation state, the 2708 changes were off by 67% of their measured mean size, and 92% of the 1736 of a power of ten or more had the right sign. The check of ωB97M-V, whose marks were 2 powers of ten, 50% and 85%, was missed."], "members": [{"member": "n = 1", "note": "[Ag(H₂O)₄]⁺ + C₃H₄N₂ ⇌ [Ag(C₃H₄N₂)(H₂O)₂]⁺ + 2 H₂O. Its record lists a doubt.", "ωB97M-V": 2.9, "PBE0-D3(BJ)": 3.8, "r²SCAN-D4": 3.6}, {"member": "n = 2", "note": "[Ag(C₃H₄N₂)(H₂O)₂]⁺ + C₃H₄N₂ ⇌ [Ag(C₃H₄N₂)₂]⁺ + 2 H₂O.", "ωB97M-V": 2.4, "PBE0-D3(BJ)": 4.1, "r²SCAN-D4": 3.7}], "agreement": {"margin": 0.5, "all methods": {"on_each_member's_sign": {"agree": 2, "disagree": 0}, "on_each_pair's_order": {"agree": 0, "disagree": 0, "too_close_to_tell": 1}}, "PBE0-D3(BJ) against ωB97M-V": {"on_each_member's_sign": {"agree": 2, "disagree": 0}, "on_each_pair's_order": {"agree": 0, "disagree": 0, "too_close_to_tell": 1}, "mean_difference": 1.3, "mean_absolute_difference_as_percent_of_the_mean_size": 49.1, "mean_absolute_difference_in_changes_between_members_as_percent_of_their_mean_size": null}, "r²SCAN-D4 against ωB97M-V": {"on_each_member's_sign": {"agree": 2, "disagree": 0}, "on_each_pair's_order": {"agree": 0, "disagree": 0, "too_close_to_tell": 1}, "mean_difference": 1.0, "mean_absolute_difference_as_percent_of_the_mean_size": 37.7, "mean_absolute_difference_in_changes_between_members_as_percent_of_their_mean_size": null}}}, {"quantity": "log₁₀ K of binding, with no outer waters", "methods_and_checks": ["Single points in def2-TZVPD and SMD water, with any CCSD(T) in a local approximation (DLPNO) and near its basis limit, on B3LYP-D4's structures and vibrations of the lowest forms that a learned potential proposed, at 25 °C. Each species' form was chosen by ωB97M-V, allowing for outer waters, and so needn't be its lowest without them, or in another method. Against 553 binding constants that were measured, or follow from measured constants, ωB97M-V's values with no outer waters were 9.3 powers of ten off on average (185% of their mean size), with a mean error of +9.3. The other methods' average misses were: PBE0-D3(BJ) 10.0, r²SCAN-D4 10.1, LC-ωPBE-D3(BJ) 10.4, CCSD(T) 9.1 (on 188). Between like-charged cases that differ only in the ion or the ligand, the 2741 changes were off by 121% of their measured mean size, and 93% of the 1754 of a power of ten or more had the right sign. Within one oxidation state, the 2708 changes were off by 120% of their measured mean size, and 93% of the 1736 of a power of ten or more had the right sign. The check of ωB97M-V, whose marks were 2 powers of ten, 50% and 85%, was missed."], "members": [{"member": "n = 1", "note": "[Ag(H₂O)₅]⁺ + C₃H₄N₂ ⇌ [Ag(C₃H₄N₂)(H₂O)₃]⁺ + 2 H₂O. Its record lists a doubt.", "ωB97M-V": 3.1, "PBE0-D3(BJ)": 4.0, "r²SCAN-D4": 3.6, "LC-ωPBE-D3(BJ)": 4.7, "CCSD(T)": 4.5}, {"member": "n = 2", "note": "[Ag(C₃H₄N₂)(H₂O)₃]⁺ + C₃H₄N₂ ⇌ [Ag(C₃H₄N₂)₂]⁺ + 3 H₂O.", "ωB97M-V": 5.6, "PBE0-D3(BJ)": 7.8, "r²SCAN-D4": 6.7, "LC-ωPBE-D3(BJ)": 8.2, "CCSD(T)": 8.0}], "agreement": {"margin": 0.5, "all methods": {"on_each_member's_sign": {"agree": 2, "disagree": 0}, "on_each_pair's_order": {"agree": 1, "disagree": 0}}, "PBE0-D3(BJ) against ωB97M-V": {"on_each_member's_sign": {"agree": 2, "disagree": 0}, "on_each_pair's_order": {"agree": 1, "disagree": 0}, "mean_difference": 1.55, "mean_absolute_difference_as_percent_of_the_mean_size": 35.6, "mean_absolute_difference_in_changes_between_members_as_percent_of_their_mean_size": 52.0}, "r²SCAN-D4 against ωB97M-V": {"on_each_member's_sign": {"agree": 2, "disagree": 0}, "on_each_pair's_order": {"agree": 1, "disagree": 0}, "mean_difference": 0.8, "mean_absolute_difference_as_percent_of_the_mean_size": 18.4, "mean_absolute_difference_in_changes_between_members_as_percent_of_their_mean_size": 24.0}, "LC-ωPBE-D3(BJ) against ωB97M-V": {"on_each_member's_sign": {"agree": 2, "disagree": 0}, "on_each_pair's_order": {"agree": 1, "disagree": 0}, "mean_difference": 2.1, "mean_absolute_difference_as_percent_of_the_mean_size": 48.3, "mean_absolute_difference_in_changes_between_members_as_percent_of_their_mean_size": 40.0}, "CCSD(T) against ωB97M-V": {"on_each_member's_sign": {"agree": 2, "disagree": 0}, "on_each_pair's_order": {"agree": 1, "disagree": 0}, "mean_difference": 1.9, "mean_absolute_difference_as_percent_of_the_mean_size": 43.7, "mean_absolute_difference_in_changes_between_members_as_percent_of_their_mean_size": 40.0}}}, {"quantity": "the product's shortest bond from the centre to that ligand, in Å", "methods_and_checks": ["B3LYP-D4 in C-PCM water, with no outer waters. Each species' form was chosen by ωB97M-V, allowing for outer waters, and so needn't be its lowest without them, or in another method."], "members": [{"member": "n = 1", "note": "In [Ag(C₃H₄N₂)(H₂O)₃]⁺.", "B3LYP-D4": 2.179}, {"member": "n = 2", "note": "In [Ag(C₃H₄N₂)₂]⁺.", "B3LYP-D4": 2.101}]}]}